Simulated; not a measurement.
{"material": "amorphous TiO₂", "defect": "interstitial Zn", "method": "These results are calculated by density functional theory, in the hybrid HSE06 unless a key names another functional. The film is modelled by 6 periodic cells, with no surface, which were chosen from 8 for a low energy and a wide gap. First the learned potential PET-MAD-S 1.6 quenched them from the melt at about 50 K/ps, with springs to keep hot anions from pairing. r²SCAN then aged each by keeping whichever of over 100 local disturbances lowered it, and r²SCAN+rVV10 relaxed it to zero stress. Plain r²SCAN then relaxed its atoms once more. Each site is a random hollow of a cell. The film only relaxes about the defect, and isn't melted or annealed with it, so an impurity that was there during growth may be bonded otherwise. The search can move the defect by a bond or more, and to another place at each charge. Our plane-wave PAW DFT code relaxed each charge at fixed volume and spin, first in r²SCAN (500 eV) from distorted starts and from the neighbouring charges' structures, and then in HSE06 (450 eV) from the best of those, at Γ. Spin–orbit coupling and zero-point motion are left out. Charged cells have Kumagai and Oba's correction, and vertical levels that of Gake et al., both in our own code, with the film's dielectric constants from perturbation theory in r²SCAN, at Γ in one to three of its cells.", "known_error": "In our tests, mostly on vacancies, H and main-group guests in oxides and nitrides, a site's thermodynamic level in HSE06 moved by 0.05 eV in VASP at the same structures (root mean square), by 0.2 in a cell four times as large, and by 0.2 with 60% more starts, which moved a mean of six sites by 0.1. Most hardly moved, and a few by 1 eV or more. Those starts moved HSE06's vertical levels by 0.4 eV, and formation energies in both HSE06 and r²SCAN by 0.2, apart from two sites in Si₃N₄. Where we compared them, HSE06's gaps of such cells lay from about 1.5 eV under measured ones (SiO₂ and AlN) to about 1 over (Nb₂O₅), so whether a level near an edge is in a real film's gap isn't settled.", "check_against_measurements": "In HSE06, eleven vertical levels in amorphous oxides were 0.9 eV from measured absorption, photoemission and detrapping energies (root mean square), which misses our bar of 0.6, though an absorption also has the attraction that these leave out. The error in a change was 1.2 eV, against 2.1 for predicting none. HSE06's thermodynamic levels in two silicate glasses failed against redox potentials in melts: under 80% of pairs were in order, and changes were worse than predicting none. A melt compensates each charge and these cells don't, and the errors follow the defect's charge, by about 1 eV for each unit.", "definitions": "A level is the Fermi level at which two relaxed charges are equal in energy, whatever barrier lies between them. A vertical level keeps the atoms of its first charge, and has no attraction between electron and hole. Each method's edges are its own highest filled and lowest empty levels of the same cell with nothing added. They can be tail states, and they and the film's own traps can lie on the miscoordinated atoms that a fast quench leaves. U is the level at which a charge gains an electron less that at which it loses one. It is given only at sites where every carrier is on or beside the defect, and the spin on the Zn changes in both steps with no bond between anions made or broken, so its mean needn't be the difference of the mean levels. A carrier counts as spread if under about half of it lies in a sphere of 15 atoms' volume. So small a cell can't hold a shallow, hydrogen-like state. A state with no unpaired electron is spin-restricted. Each method has its own state of each charge, which is the lowest that it found, except that one with a spread carrier has to be 0.7 eV lower to count, and one with a carrier trapped elsewhere 0.5 eV. Charges that weren't tried can be lower, as the film itself can trap further carriers. A bond is any contact within 0.45 Å of the covalent radii's sum that no third atom bridges at over 80°. Formation energies have the Fermi level at the method's own valence edge, and exchange atoms with hcp Zn. They leave out what the glass itself gained, where undoing the defect shows a gain. If the Zn held all the change, its formal valence would be the charge. An atom's spin or share is that in its Voronoi cell.", "charges_tried": ["+2", "+1", "0"], "site": "1 of 6", "place_angstrom": [4.92, 1.81, 9.82], "the_host_cells_atoms_by_number_of_bonds_in_r2scan": {"O": {"2": 14, "3": 55, "4": 3}, "Ti": {"4": 1, "5": 11, "6": 22, "7": 2}}, "structure_before_relaxing_made_from_the_r2scan_host": {"lattice_angstrom": [[10.664, 0.099, 0.021], [0.099, 10.546, 0.112], [0.021, 0.118, 11.075]], "positions_angstrom": {"O1": [8.8, 3.4, 10.56], "O2": [9.72, 7.33, 10.16], "O3": [4.75, 6.49, 8.78], "O4": [3.1, 1.81, 10.62], "O5": [5.94, 9.86, 2.09], "O6": [5.13, 2.06, 8.07], "O7": [6.82, 10.5, 8.27], "O8": [3.29, 4.92, 2.75], "O9": [7.16, 10.32, 5.16], "O10": [10.29, 5.09, 1.02], "O11": [1.79, 2.48, 8.04], "O12": [2.86, 7.14, 7.31], "O13": [4.77, 0.85, 5.67], "O14": [10.26, 10.37, 5.11], "O15": [7.7, 7.9, 4.35], "O16": [4.46, 7.49, 2.28], "O17": [3.17, 9.18, 0.49], "O18": [6.52, 1.99, 11.0], "O19": [8.03, 10.03, 11.21], "O20": [10.56, 7.24, 7.83], "O21": [1.97, 7.42, 9.89], "O22": [2.68, 9.36, 2.98], "O23": [3.44, 0.05, 8.22], "O24": [3.84, 6.53, 4.94], "O25": [1.55, 10.35, 9.68], "O26": [4.18, 1.03, 3.21], "O27": [5.15, 9.0, 4.48], "O28": [8.65, 10.0, 3.05], "O29": [1.54, 6.83, 1.8], "O30": [9.84, 3.79, 7.91], "O31": [1.67, 1.27, 3.7], "O32": [7.6, 3.96, 4.65], "O33": [9.68, 2.14, 3.57], "O34": [9.09, 7.87, 1.73], "O35": [2.23, 4.7, 11.14], "O36": [9.08, 6.11, 3.54], "O37": [8.79, 5.57, 6.03], "O38": [9.51, 9.46, 8.94], "O39": [1.17, 9.17, 7.6], "O40": [0.3, 9.16, 2.86], "O41": [4.83, 3.27, 4.34], "O42": [8.1, 3.45, 1.87], "O43": [4.47, 4.78, 6.66], "O44": [0.3, 9.07, 0.34], "O45": [8.47, 1.62, 6.17], "O46": [6.2, 7.94, 11.08], "O47": [2.41, 3.32, 5.16], "O48": [3.74, 4.14, 9.2], "O49": [6.92, 1.63, 3.42], "O50": [5.19, 10.28, 10.47], "O51": [0.47, 2.68, 10.43], "O52": [5.61, 3.86, 1.54], "O53": [7.49, 5.64, 0.33], "O54": [6.21, 4.44, 9.73], "O55": [10.56, 7.53, 4.98], "O56": [2.18, 8.62, 5.2], "O57": [6.32, 6.72, 5.97], "O58": [9.71, 1.13, 1.04], "O59": [5.24, 8.75, 7.02], "O60": [1.5, 4.92, 8.7], "O61": [6.12, 5.5, 3.34], "O62": [4.41, 6.05, 11.19], "O63": [0.78, 4.79, 3.56], "O64": [0.85, 3.05, 1.94], "O65": [8.29, 8.88, 6.92], "O66": [8.31, 1.38, 9.09], "O67": [10.45, 3.67, 5.52], "O68": [1.2, 5.61, 6.14], "O69": [10.38, 1.09, 7.86], "O70": [7.39, 6.85, 8.74], "O71": [2.15, 0.57, 5.9], "O72": [7.06, 3.81, 7.34], "Ti73": [9.82, 2.92, 1.1], "Ti74": [3.1, 5.91, 9.79], "Ti75": [6.64, 3.42, 3.13], "Ti76": [5.33, 3.8, 8.12], "Ti77": [3.32, 10.65, 10.24], "Ti78": [4.73, 5.55, 1.94], "Ti79": [8.93, 7.76, 8.34], "Ti80": [7.44, 5.97, 4.61], "Ti81": [0.98, 4.05, 7.27], "Ti82": [3.41, 1.68, 4.71], "Ti83": [3.72, 8.1, 3.95], "Ti84": [9.38, 8.11, 3.58], "Ti85": [5.81, 10.7, 3.7], "Ti86": [1.64, 8.59, 1.57], "Ti87": [0.62, 2.85, 3.87], "Ti88": [0.65, 8.61, 9.5], "Ti89": [4.6, 6.89, 6.95], "Ti90": [1.29, 10.05, 4.34], "Ti91": [9.83, 2.5, 9.2], "Ti92": [6.24, 6.41, 10.04], "Ti93": [1.54, 0.41, 7.6], "Ti94": [1.39, 4.95, 1.73], "Ti95": [1.28, 7.54, 6.52], "Ti96": [9.12, 6.42, 0.58], "Ti97": [3.77, 4.58, 4.9], "Ti98": [5.05, 0.29, 7.38], "Ti99": [10.35, 5.62, 4.93], "Ti100": [9.4, 9.91, 1.3], "Ti101": [5.06, 8.83, 0.93], "Ti102": [8.68, 0.77, 4.37], "Ti103": [2.23, 3.2, 9.84], "Ti104": [8.46, 3.6, 6.33], "Ti105": [6.75, 8.65, 5.86], "Ti106": [7.0, 3.58, 0.18], "Ti107": [6.84, 0.49, 10.09], "Ti108": [8.76, 10.77, 7.73], "Zn109": [4.92, 1.81, 9.82]}}, "gap_in_hse06_ev": 4.27, "gap_in_r2scan_ev": 3.01, "levels": [{"charges": "+2/+1", "above_valence_edge_in_hse06_ev": 3.35, "below_conduction_edge_in_hse06_ev": 0.92, "above_valence_edge_in_r2scan_ev": 2.71, "notes_on_hse06": ["Here a carrier lies mainly on the film's atoms beyond the defect's first neighbours at charge +1, in a trap that the film has anyway or that the defect made."]}, {"charges": "+1/0", "above_valence_edge_in_hse06_ev": 3.58, "below_conduction_edge_in_hse06_ev": 0.69, "above_valence_edge_in_r2scan_ev": 2.96, "notes_on_hse06": ["Here a carrier lies mainly on the film's atoms beyond the defect's first neighbours at charge +1 and 0, in a trap that the film has anyway or that the defect made."]}], "states_in_hse06": [{"charge": "+2", "unpaired_electrons": 0, "lowest_of_the_charges_tried_at_fermi_levels": "below 3.35 eV", "formation_energy_in_r2scan_ev": -5.61, "correction_included_in_hse06_ev": 0.59, "bonds_of_the_added_Zn": "O at 2.00, O at 2.02, O at 2.02, O at 2.10 Å", "unpaired_electrons_tried_in_either_method": [0], "starts": {"HSE06": 1, "r²SCAN": 7}, "largest_force_ev_per_angstrom": 0.032, "relaxed_positions_of_atoms_that_moved_over_0.15_angstrom": {"O4": [3.2, 1.81, 10.79], "O6": [5.0, 2.14, 7.77], "O7": [6.71, 10.61, 8.26], "O13": [4.71, 0.77, 5.43], "O18": [6.33, 2.01, 11.01], "O26": [4.26, 1.26, 2.95], "Ti82": [3.43, 1.76, 4.55], "Zn109": [4.59, 2.14, 12.18]}}, {"charge": "+1", "unpaired_electrons": 1, "carriers": "some trapped elsewhere in the film", "lowest_of_the_charges_tried_at_fermi_levels": "above 3.35 eV and below 3.58 eV", "formation_energy_in_r2scan_ev": -2.89, "correction_included_in_hse06_ev": 0.29, "bonds_of_the_added_Zn": "O at 1.98, O at 2.01, O at 2.02, O at 2.10 Å", "atoms_with_most_spin": [{"atom": "Ti74", "spin": 0.81, "from_the_added_atom_angstrom": 4.7, "bonds": "O at 1.97, O at 2.01, O at 2.10, O at 2.10, O at 2.11, O at 2.14 Å"}], "unpaired_electrons_tried_in_either_method": [1], "starts": {"HSE06": 2, "r²SCAN": 16}, "largest_force_ev_per_angstrom": 0.019, "relaxed_positions_of_atoms_that_moved_over_0.15_angstrom": {"O4": [3.2, 1.81, 10.81], "O6": [5.04, 2.14, 7.7], "O7": [6.7, 10.6, 8.27], "O13": [4.68, 0.75, 5.41], "O18": [6.34, 2.0, 11.01], "O26": [4.26, 1.26, 2.93], "O52": [5.57, 3.72, 1.54], "O61": [6.22, 5.46, 3.24], "Ti82": [3.42, 1.75, 4.54], "Zn109": [4.6, 2.14, 12.17]}}, {"charge": "0", "unpaired_electrons": 2, "carriers": "some trapped elsewhere in the film", "lowest_of_the_charges_tried_at_fermi_levels": "above 3.58 eV", "formation_energy_in_r2scan_ev": 0.07, "bonds_of_the_added_Zn": "O at 1.99, O at 2.01, O at 2.03, O at 2.09 Å", "atoms_with_most_spin": [{"atom": "Ti108", "spin": 0.87, "from_the_added_atom_angstrom": 6.5, "bonds": "O at 1.98, O at 2.04, O at 2.06, O at 2.07, O at 2.17, O at 2.18 Å"}, {"atom": "Ti74", "spin": 0.82, "from_the_added_atom_angstrom": 4.7, "bonds": "O at 1.95, O at 2.03, O at 2.10, O at 2.11, O at 2.12, O at 2.14 Å"}], "other_minima": [{"uncorrected_energy_over_this_in_hse06_ev": 0.48, "unpaired_electrons": 0}], "unpaired_electrons_tried_in_either_method": [0, 2], "starts": {"HSE06": 2, "r²SCAN": 30}, "largest_force_ev_per_angstrom": 0.023, "relaxed_positions_of_atoms_that_moved_over_0.15_angstrom": {"O4": [3.19, 1.81, 10.8], "O6": [5.06, 2.13, 7.71], "O7": [6.67, 10.54, 8.27], "O13": [4.7, 0.75, 5.4], "O18": [6.35, 1.99, 11.0], "O26": [4.28, 1.24, 2.93], "O52": [5.55, 3.7, 1.54], "O61": [6.22, 5.46, 3.21], "Ti82": [3.43, 1.74, 4.52], "Zn109": [4.62, 2.12, 12.15]}}]}